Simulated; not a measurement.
{"formula": "Al2Te3", "space_group": "Cc", "property": "relaxed structure and formation energy", "method": {"name": "r²SCAN+rVV10", "program": "dft", "known_error": "On compounds with a large volume per atom in our tests, it missed measured formation enthalpies by 0.06 eV per atom and volumes by 1.7% on average. Its competing phases and elements may have used one too. Put on one zero, their energies agreed within 0.13 meV per atom in nine of ten, but about one magnetic run in fifty ended in another state."}, "notes": ["A learned potential took the relaxation's first steps, and DFT finished it. No distortion of lower symmetry was looked for, except any that an order of spins or orbitals brings, so the crystal may be unstable against one.", "The values with spin–orbit coupling rest on a further run, with no atom moved. All the others leave it out.", "The hull is built from a list of measured and predicted phases of these elements, in the same method. Most of those were relaxed by a learned potential and then loosely by DFT, which in a few left the potential's cell as it was.", "A label such as Al1 counts that element's sites, in the structure's order.", "The formation energy is relative to fcc Al and trigonal Te.", "The gap in r²SCAN+rVV10 is typically 20 to 30% too narrow, by our tests.", "With spin–orbit coupling a gap in r²SCAN+rVV10 is usually too narrow, so it needn't be nearer the real one than the gap without."], "values": {"formation_energy_eV_per_atom": -0.526, "energy_above_hull_meV_per_atom": 0, "cohesive_energy_eV_per_atom": 3.53, "band_gap_eV": 1.78, "gap_is_direct": false, "least_direct_gap_eV": 1.85, "density_g_per_cm3": 4.57, "volume_Å3_per_atom": 31.72, "magnetic_order": "none", "formation_energy_with_spin_orbit_eV_per_atom": -0.516, "band_gap_with_spin_orbit_eV": 1.63, "least_direct_gap_with_spin_orbit_eV": 1.83, "dimensions_of_bonding": 3, "is_polar": true, "nearest_neighbours_Å": {"Al–Te": 2.55}, "neighbours": {"Al1": "4 Te (1 at 2.55 and 3 at 2.67 Å) [AlTe₄ tetrahedron, angles 102 to 119°]", "Al2": "4 Te (1 at 2.56, 2 at 2.66 and 1 at 2.68 Å) [AlTe₄ tetrahedron, angles 105 to 112°]", "Te1": "2 Al at 2.55 and 2.56 Å (103° apart)", "Te2": "3 Al (1 at 2.66, 1 at 2.67 and 1 at 2.68 Å)", "Te3": "3 Al (1 at 2.66 and 2 at 2.67 Å)"}, "lowest_mixture_of_other_formulas": [{"formula": "Al7Te10", "space_group": "R32", "share_of_atoms": 0.907, "formation_energy_eV_per_atom": -0.52, "structure_is_from": "the Materials Project"}, {"formula": "Al2Te5", "space_group": "C2/m", "share_of_atoms": 0.093, "formation_energy_eV_per_atom": -0.384, "structure_is_from": "the Materials Project"}], "energy_above_that_mixture_meV_per_atom": -19}, "measured": ["Measured on Al2Te3 (phase not stated): band gap 2.5 eV.", "Measured on Al2Te3 (hexagonal, P63mc): band gap 2.3 eV.", "Measured on Al2Te3 (hexagonal, P63mc): band gap 2.2 eV.", "Measured on Al2Te3 (phase not stated): cohesive energy 3.36 eV per atom (heats of formation).", "Measured on Al2Te3 (phase not stated): density 4.54 g/cm³.", "Measured on Al2Te3 (hexagonal): density 4.5 g/cm³ (298 K).", "Measured on Al2Te3 (hexagonal, P63mc): density 4.5 g/cm³.", "Measured on Al2Te3 (phase not stated): formation enthalpy -0.676 eV/atom (298 K, combustion microbomb calorimetry).", "Measured on Al2Te3 (phase not stated): formation enthalpy -78 kcal/mol (298 K, combustion microbomb calorimetry)."], "structure": {"cell": {"a": 7.265, "b": 12.728, "c": 7.241, "beta": 108.63}, "sites": [["Al", "4a", 0, 0.0856, 0], ["Al", "4a", 0.0299, 0.2511, 0.5024], ["Te", "4a", 0.1306, 0.4175, 0.3615], ["Te", "4a", 0.1416, 0.2595, 0.89], ["Te", "4a", 0.1654, 0.0783, 0.3856]], "relaxed_in": "r²SCAN+rVV10", "before_relaxation": {"source": "a calculated one from the Alexandria database", "space_group": "Cc", "cell": {"a": 7.363, "b": 12.951, "c": 7.319, "beta": 108.54}, "sites": [["Al", "4a", 0, 0.086, 0], ["Al", "4a", 0.031, 0.2498, 0.5028], ["Te", "4a", 0.1319, 0.4148, 0.3613], ["Te", "4a", 0.1431, 0.2584, 0.8903], ["Te", "4a", 0.1638, 0.0775, 0.3853]]}}, "notes_on_the_results": {"notes": ["Through its 4 Te, each Al shares corners with 7 Al (Al–Te–Al 102 to 110°).", "Another structure of this formula, one from the Materials Project in space group P2_1/c, is level with the crystal, and its volume is about 5% larger.", "No moments survive from a start with parallel spins.", "The band gap is indirect, from Γ to the zone-boundary point k = (0, 1, 0). The least direct gap lies at the zone-boundary point k = (0, 1, 0). Here k is in the reciprocal axes of the conventional cell."]}, "run_times": {"relaxation_and_ground_state": ["The learned potential PET-MAD, first guess at the structure, which DFT may not use (10 atoms): 21 s on 4 vCPUs (AMD EPYC).", "r²SCAN+rVV10 single point, 2 runs (10 atoms): 11 s (3×3×3 k-mesh) and 21 s (30 k-points, spin-polarised) on 4 vCPUs (AMD EPYC).", "r²SCAN+rVV10 single point (10 atoms, 5×5×5 k-mesh): 11 s on 16 vCPUs (AMD EPYC).", "r²SCAN+rVV10 relaxation (10 atoms, 30 k-points, 5 steps): 9 s on 16 vCPUs (AMD EPYC).", "r²SCAN+rVV10 single point with band energies (10 atoms, 36 k-points, bands at 79 k-points): 12 s on 16 vCPUs (AMD EPYC).", "r²SCAN+rVV10 single point with band energies (10 atoms, 36 k-points, bands at 33 k-points): 21 s on 4 vCPUs (AMD EPYC).", "r²SCAN+rVV10+SOC single point with band energies, 2 runs (10 atoms, 3×3×3 k-mesh): 16 s (bands at 10 k-points) and 17 s (with a search for the band edges over many further k-points) on 16 vCPUs (AMD EPYC).", "Together these used 22 vCPU-minutes."]}}